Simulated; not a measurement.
{"formula": "Ti2TaZn2", "space_group": "I4/mmm", "property": "magnetic moments under pressure", "method": {"name": "r²SCAN, from cells of slightly less and more volume with the shape and atoms relaxed, at 0 K", "program": "dft", "known_error": "In our tests of r²SCAN on three strongly magnetic metals, the net moment's fall with pressure was within 12% of the measured one in two of them, but three times too small in YFe₂, and in 29 crystals whose d ln m/d ln V was 1 or more, another meta-GGA found no magnetic order in half, and typically differed by a factor of two in the rest."}, "notes": ["The values leave out spin–orbit coupling.", "The remaining notes are on the crystal's structure and ground state.", "r²SCAN can give a metal moments that are too large, or that the real one lacks, and can choose the wrong order."], "caution": "The crystal's structure or ground state is in some doubt; see the notes after the results.", "values": {"log_moment_slope_with_log_volume": 0.92, "hydrostatic_bulk_modulus_GPa": 129}, "structure": {"cell": {"a": 2.813, "c": 20.311}, "sites": [["Ti", "4e", 0, 0, 0.3886], ["Ta", "2a", 0, 0, 0], ["Zn", "4e", 0, 0, 0.2079]], "relaxed_in": "r²SCAN", "starting_structure": "a calculated one from the Alexandria database"}, "ground_state": {"method": "r²SCAN", "program": "dft", "energy_above_hull_meV_per_atom": 108, "magnetic_order": "antiferromagnetic", "kind_of_order_is_decided_in_this_method": false}, "notes_on_the_results": {"notes": ["With 2% less and more volume (steps of 0.02 in ln V), and the shape and atoms relaxed, in the same magnetic order, the pressure changes by +2.69 and −2.47 GPa, which is a bulk modulus of 129 GPa. Each 1% of volume changes a by 0.33% and c by 0.34%.", "The integral of the spin density's size, which is 0.29 μB per atom, changes by −1.84% when squeezed and by +1.83% when stretched, so d ln m/d ln V is 0.92.", "The remaining notes are on the crystal's structure and ground state.", "The crystal's relaxation began in space group C2/c with 10 atoms in the primitive cell, and ended within 0.03 Å of the higher symmetry of space group I4/mmm.", "The magnetic order is undecided, since the lowest states are too close to rank with confidence."]}, "run_times": {"this_property": ["r²SCAN relaxation in a fixed cell, 9 runs (20 atoms, 280 k-points, spin-polarised): from 98 s (2 steps) to 3.6 min (3 steps) on 16 vCPUs (Intel Xeon), summing to 22 min."]}}